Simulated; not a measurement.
{"formula": "C16H8O10V2", "space_group": "I4_122", "property": "electric field gradients and quadrupole couplings", "method": {"name": "r²SCAN+rVV10", "program": "dft", "known_error": "In our tests on 74 crystals, none a known magnet or with a U, 83 quadrupole couplings lay typically 10% from the measured ones, but small ones can be far off, and in four salts with nearly degenerate d orbitals Fe's Mössbauer splittings were mostly 1.6 to 3 times too large."}, "notes": ["The gradients are for atoms at rest. Vzz is the tensor's principal value of largest size. A coupling is the size of eQVzz/h, for the isotope's tabulated quadrupole moment Q (Stone, IAEA, INDC(NDS)-0833, 2021). A site's number counts its element's sites in the structure's order.", "The gradients are those of the magnetic state, whose order, uneven filling of the orbitals or slight distortion can give a site a gradient or an asymmetry that the structure's symmetry forbids. Where it makes a site's atoms differ, the largest is given. An NQR line leaves out the hyperfine field of that order, which would split it.", "Our tests had no ²H. Where water or a CH₃, NH₃ or NH₄ group turns, a measured coupling is an average, and can be far smaller.", "The remaining notes are on the crystal's structure and ground state.", "Without a U, the gap in r²SCAN+rVV10 of a compound with moments on an open d shell can be several times too narrow.", "r²SCAN+rVV10 can choose the wrong magnetic order, or give one to a crystal that really has none."], "caution": "Some of these results are doubtful; see the notes after them.", "structure": {"cell": {"a": 15.106, "c": 12.076}, "sites": [["V", "8e", 0.1896, 0.8104, 0], ["H", "8c", 0, 0, 0.1165], ["H", "8f", 0.6874, 0.25, 0.125], ["H", "16g", 0.0664, 0.6258, 0.8276], ["C", "8c", 0, 0, 0.2061], ["C", "8c", 0, 0, 0.439], ["C", "16g", 0.0382, 0.5695, 0.8703], ["C", "16g", 0.0403, 0.5684, 0.9856], ["C", "16g", 0.0886, 0.64, 0.0449], ["O", "8f", 0.7512, 0.25, 0.125], ["O", "16g", 0.103, 0.7108, -0.0078], ["O", "16g", 0.1138, 0.6234, 0.1423]], "relaxed_in": "r²SCAN+rVV10", "starting_structure": "a measured one from the Crystallography Open Database"}, "values": {"sites": {"V": {"Vzz_1e21_V_per_m2": -6.97, "asymmetry": 0.98, "isotope": "51V", "quadrupole_coupling_size_MHz": 8.77, "highest_NQR_line_MHz": 1.69}, "H1": {"Vzz_1e21_V_per_m2": 2.88, "asymmetry": 0.04, "isotope": "2H", "quadrupole_coupling_size_MHz": 0.199, "highest_NQR_line_MHz": 0.151}, "H2": {"Vzz_1e21_V_per_m2": 4.49, "asymmetry": 0.05, "isotope": "2H", "quadrupole_coupling_size_MHz": 0.31, "highest_NQR_line_MHz": 0.236}, "H3": {"Vzz_1e21_V_per_m2": 2.88, "asymmetry": 0.05, "isotope": "2H", "quadrupole_coupling_size_MHz": 0.199, "highest_NQR_line_MHz": 0.152}, "C1": {"Vzz_1e21_V_per_m2": 3.55, "asymmetry": 0.1}, "C2": {"Vzz_1e21_V_per_m2": 2.61, "asymmetry": 0.35}, "C3": {"Vzz_1e21_V_per_m2": 3.18, "asymmetry": 0.04}, "C4": {"Vzz_1e21_V_per_m2": 2.35, "asymmetry": 0.55}, "C5": {"Vzz_1e21_V_per_m2": 3.43, "asymmetry": 0.6}, "O1": {"Vzz_1e21_V_per_m2": 12.0, "asymmetry": 0.43, "isotope": "17O", "quadrupole_coupling_size_MHz": 7.46, "highest_NQR_line_MHz": 2.16}, "O2": {"Vzz_1e21_V_per_m2": -11.9, "asymmetry": 0.83, "isotope": "17O", "quadrupole_coupling_size_MHz": 7.38, "highest_NQR_line_MHz": 2.01}, "O3": {"Vzz_1e21_V_per_m2": -11.8, "asymmetry": 0.78, "isotope": "17O", "quadrupole_coupling_size_MHz": 7.31, "highest_NQR_line_MHz": 2.0}}}, "ground_state": {"method": "r²SCAN+rVV10", "program": "dft", "energy_above_hull_meV_per_atom": 175, "magnetic_order": "antiferromagnetic"}, "notes_on_the_results": {"notes": ["By Löwdin's projections, V's d orbitals hold 3.21 electrons, and dxy + dx²−y² − (dxz + dyz)/2 − dz² is −0.45, with z along the axis of Vzz. These counts move charge from anions to cations, so they compare only between sites with like neighbours, and to about 0.03 electron. A positive imbalance makes Vzz more positive, but uneven p orbitals, which aren't counted, often outweigh it.", "Where the asymmetry is near 1, Vzz's sign and axis say little."]}, "run_times": {"this_property": ["r²SCAN+rVV10 single point with electric field gradients (72 atoms, 3×3×3 k-mesh, spin-polarised): 2.7 min on 16 vCPUs (AMD EPYC).", "r²SCAN+rVV10 single point (72 atoms, 3×3×3 k-mesh, spin-polarised): 3.8 min on 16 vCPUs (AMD EPYC).", "Together these used 1.7 vCPU-hours."]}}